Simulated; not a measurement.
{"series": "Ions by the loss of X from CH2BrX, in the gas", "what_changes": "the ligand X", "about": "These values are gathered from the members' own records, and the series may have further members that aren't given here. A pair of members is compared in the methods that have both. The methods disagree on it if two put it in opposite orders, each by more than any stated margin, and it's otherwise too close to tell if one is within that margin. Signs are counted likewise. A percentage is null where the mean size is within the margin. Agreement between methods doesn't show that they're right.", "quantities": [{"quantity": "the threshold at 0 K of dissociative attachment, with the electron on what is lost, in eV", "methods_and_checks": ["A threshold is the least energy that an electron has to bring for the parts at rest, with no barrier or resonance calculated, and a negative one means that the step gives out energy. Single points in PySCF, in a triple-zeta basis with diffuse functions (quadruple zeta for CCSD(T)), on ωB97X-D3(BJ) structures, with a shared spin–orbit shift and, unless the value is vertical, zero-point energy. A member may never have been made. Each ion has the lowest form that any start reached. Other isomers weren't searched for, and may lie lower. Thresholds of attachment aren't checked against measurements."], "members": [{"member": "e⁻ + CH2FBr → CH2Br + F⁻ (X = F)", "ωB97M-V": 1.36, "PBE0-D3(BJ)": 1.35, "r²SCAN-D4": 1.24, "B2GP-PLYP-D3(BJ)": 1.24, "CCSD(T)": 1.3}, {"member": "e⁻ + CH2ClBr → CH2Br + Cl⁻ (X = Cl)", "ωB97M-V": -0.19, "PBE0-D3(BJ)": -0.18, "r²SCAN-D4": -0.35, "B2GP-PLYP-D3(BJ)": -0.22, "CCSD(T)": -0.19}, {"member": "e⁻ + CH2BrI → CH2Br + I⁻ (X = I)", "ωB97M-V": -0.85, "PBE0-D3(BJ)": -0.85, "r²SCAN-D4": -1.03, "B2GP-PLYP-D3(BJ)": -0.81, "CCSD(T)": -0.84}], "agreement": {"margin": 0.05, "all methods": {"on_each_member's_sign": {"agree": 3, "disagree": 0}, "on_each_pair's_order": {"agree": 3, "disagree": 0}}, "PBE0-D3(BJ) against ωB97M-V": {"on_each_member's_sign": {"agree": 3, "disagree": 0}, "on_each_pair's_order": {"agree": 3, "disagree": 0}, "mean_difference": 0.0, "mean_absolute_difference_as_percent_of_the_mean_size": 0.8, "mean_absolute_difference_in_changes_between_members_as_percent_of_their_mean_size": 0.9}, "r²SCAN-D4 against ωB97M-V": {"on_each_member's_sign": {"agree": 3, "disagree": 0}, "on_each_pair's_order": {"agree": 3, "disagree": 0}, "mean_difference": -0.153, "mean_absolute_difference_as_percent_of_the_mean_size": 19.2, "mean_absolute_difference_in_changes_between_members_as_percent_of_their_mean_size": 2.7}, "B2GP-PLYP-D3(BJ) against ωB97M-V": {"on_each_member's_sign": {"agree": 3, "disagree": 0}, "on_each_pair's_order": {"agree": 3, "disagree": 0}, "mean_difference": -0.0367, "mean_absolute_difference_as_percent_of_the_mean_size": 7.9, "mean_absolute_difference_in_changes_between_members_as_percent_of_their_mean_size": 7.2}, "CCSD(T) against ωB97M-V": {"on_each_member's_sign": {"agree": 3, "disagree": 0}, "on_each_pair's_order": {"agree": 3, "disagree": 0}, "mean_difference": -0.0167, "mean_absolute_difference_as_percent_of_the_mean_size": 2.9, "mean_absolute_difference_in_changes_between_members_as_percent_of_their_mean_size": 3.2}}}, {"quantity": "the threshold at 0 K of dissociative ionisation, in eV", "methods_and_checks": ["A threshold is the least energy that an electron has to bring for the parts at rest, with no barrier or resonance calculated, and a negative one means that the step gives out energy. Single points in PySCF, in a triple-zeta basis with diffuse functions (quadruple zeta for CCSD(T)), on ωB97X-D3(BJ) structures, with a shared spin–orbit shift and, unless the value is vertical, zero-point energy. A member may never have been made. Each ion has the lowest form that any start reached. Other isomers weren't searched for, and may lie lower. The check that follows covers only the members that are marked as within it. On 16 measured thresholds of dissociative ionisation (of halomethanes, three hydrides and three carbonyls), ωB97M-V is off by a mean of 0.25 eV (2.1%), which passes the limit of 3% that was set beforehand, as do its trends."], "members": [{"member": "e⁻ + CH2FBr → CH2Br⁺ + F + 2 e⁻ (X = F)", "note": "It's within the check.", "ωB97M-V": 13.26, "PBE0-D3(BJ)": 13.28, "r²SCAN-D4": 13.32, "B2GP-PLYP-D3(BJ)": 13.16, "CCSD(T)": 13.2}, {"member": "e⁻ + CH2ClBr → CH2Br⁺ + Cl + 2 e⁻ (X = Cl)", "note": "It's within the check.", "ωB97M-V": 11.96, "PBE0-D3(BJ)": 12.05, "r²SCAN-D4": 12.01, "B2GP-PLYP-D3(BJ)": 11.86, "CCSD(T)": 11.9}, {"member": "e⁻ + CH2BrI → CH2Br⁺ + I + 2 e⁻ (X = I)", "note": "It's within the check.", "ωB97M-V": 10.64, "PBE0-D3(BJ)": 10.83, "r²SCAN-D4": 10.77, "B2GP-PLYP-D3(BJ)": 10.67, "CCSD(T)": 10.66}], "agreement": {"margin": 0.05, "all methods": {"on_each_member's_sign": {"agree": 3, "disagree": 0}, "on_each_pair's_order": {"agree": 3, "disagree": 0}}, "PBE0-D3(BJ) against ωB97M-V": {"on_each_member's_sign": {"agree": 3, "disagree": 0}, "on_each_pair's_order": {"agree": 3, "disagree": 0}, "mean_difference": 0.1, "mean_absolute_difference_as_percent_of_the_mean_size": 0.8, "mean_absolute_difference_in_changes_between_members_as_percent_of_their_mean_size": 6.5}, "r²SCAN-D4 against ωB97M-V": {"on_each_member's_sign": {"agree": 3, "disagree": 0}, "on_each_pair's_order": {"agree": 3, "disagree": 0}, "mean_difference": 0.08, "mean_absolute_difference_as_percent_of_the_mean_size": 0.7, "mean_absolute_difference_in_changes_between_members_as_percent_of_their_mean_size": 3.1}, "B2GP-PLYP-D3(BJ) against ωB97M-V": {"on_each_member's_sign": {"agree": 3, "disagree": 0}, "on_each_pair's_order": {"agree": 3, "disagree": 0}, "mean_difference": -0.0567, "mean_absolute_difference_as_percent_of_the_mean_size": 0.6, "mean_absolute_difference_in_changes_between_members_as_percent_of_their_mean_size": 5.0}, "CCSD(T) against ωB97M-V": {"on_each_member's_sign": {"agree": 3, "disagree": 0}, "on_each_pair's_order": {"agree": 3, "disagree": 0}, "mean_difference": -0.0333, "mean_absolute_difference_as_percent_of_the_mean_size": 0.4, "mean_absolute_difference_in_changes_between_members_as_percent_of_their_mean_size": 3.1}}}, {"quantity": "the threshold at 0 K of dissociative attachment, with the electron on what remains, in eV", "methods_and_checks": ["A threshold is the least energy that an electron has to bring for the parts at rest, with no barrier or resonance calculated, and a negative one means that the step gives out energy. Single points in PySCF, in a triple-zeta basis with diffuse functions (quadruple zeta for CCSD(T)), on ωB97X-D3(BJ) structures, with a shared spin–orbit shift and, unless the value is vertical, zero-point energy. A member may never have been made. Each ion has the lowest form that any start reached. Other isomers weren't searched for, and may lie lower. Thresholds of attachment aren't checked against measurements."], "members": [{"member": "e⁻ + CH2FBr → CH2Br⁻ + F (X = F)", "ωB97M-V": 3.8, "PBE0-D3(BJ)": 3.84, "r²SCAN-D4": 3.83, "B2GP-PLYP-D3(BJ)": 3.79, "CCSD(T)": 3.74}, {"member": "e⁻ + CH2ClBr → CH2Br⁻ + Cl (X = Cl)", "ωB97M-V": 2.5, "PBE0-D3(BJ)": 2.61, "r²SCAN-D4": 2.52, "B2GP-PLYP-D3(BJ)": 2.49, "CCSD(T)": 2.43}, {"member": "e⁻ + CH2BrI → CH2Br⁻ + I (X = I)", "ωB97M-V": 1.18, "PBE0-D3(BJ)": 1.39, "r²SCAN-D4": 1.28, "B2GP-PLYP-D3(BJ)": 1.3, "CCSD(T)": 1.2}], "agreement": {"margin": 0.05, "all methods": {"on_each_member's_sign": {"agree": 3, "disagree": 0}, "on_each_pair's_order": {"agree": 3, "disagree": 0}}, "PBE0-D3(BJ) against ωB97M-V": {"on_each_member's_sign": {"agree": 3, "disagree": 0}, "on_each_pair's_order": {"agree": 3, "disagree": 0}, "mean_difference": 0.12, "mean_absolute_difference_as_percent_of_the_mean_size": 4.8, "mean_absolute_difference_in_changes_between_members_as_percent_of_their_mean_size": 6.5}, "r²SCAN-D4 against ωB97M-V": {"on_each_member's_sign": {"agree": 3, "disagree": 0}, "on_each_pair's_order": {"agree": 3, "disagree": 0}, "mean_difference": 0.05, "mean_absolute_difference_as_percent_of_the_mean_size": 2.0, "mean_absolute_difference_in_changes_between_members_as_percent_of_their_mean_size": 3.1}, "B2GP-PLYP-D3(BJ) against ωB97M-V": {"on_each_member's_sign": {"agree": 3, "disagree": 0}, "on_each_pair's_order": {"agree": 3, "disagree": 0}, "mean_difference": 0.0333, "mean_absolute_difference_as_percent_of_the_mean_size": 1.9, "mean_absolute_difference_in_changes_between_members_as_percent_of_their_mean_size": 5.0}, "CCSD(T) against ωB97M-V": {"on_each_member's_sign": {"agree": 3, "disagree": 0}, "on_each_pair's_order": {"agree": 3, "disagree": 0}, "mean_difference": -0.0367, "mean_absolute_difference_as_percent_of_the_mean_size": 2.0, "mean_absolute_difference_in_changes_between_members_as_percent_of_their_mean_size": 3.4}}}]}